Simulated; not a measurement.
{"formula": "Y3MgCu8", "space_group": "R3m", "property": "plasma frequency and Fermi velocity", "method": {"name": "r²SCAN", "program": "The DFT code and BoltzTraP2 26.3.1", "known_error": "In our tests on 28 metals, its plasma frequencies missed the measured ones by 13% in the median and were mostly too high, most of all in the magnets Fe and FeSn, at 1.7 and 2.6 times the measured."}, "notes": ["BoltzTraP2 interpolated the bands from 132 irreducible k-points. The sums over the Fermi surface are at 300 K, without spin–orbit coupling. The plasma frequency is Drude's, unscreened. All electrons are taken to have one mean free path λ, which isn't calculated. Correlations that make electrons heavier are left out."], "structure": {"cell": {"a": 5.144, "c": 25.335}, "sites": [["Y", "3a", 0, 0, 0], ["Y", "3a", 0, 0, 0.1258], ["Y", "3a", 0, 0, 0.5113], ["Mg", "3a", 0, 0, 0.6339], ["Cu", "3a", 0, 0, 0.3165], ["Cu", "3a", 0, 0, 0.8186], ["Cu", "9b", 0.1672, 0.8328, 0.4], ["Cu", "9b", 0.1699, 0.8301, 0.9017]], "relaxed_in": "r²SCAN", "starting_structure": "a calculated one from the Alexandria database"}, "values": {"plasma_frequency_eV": 3.68, "rms_fermi_velocity_1e5_m_per_s": 3.73, "resistivity_times_mean_free_path_1e-16_ohm_m2": 14.4, "lowest_plasma_frequency_eV": 3.32, "highest_plasma_frequency_eV": 3.84, "resistivity_times_mean_free_path_along_best_axis_1e-16_ohm_m2": 13.1, "resistivity_times_mean_free_path_along_worst_axis_1e-16_ohm_m2": 18.0}, "ground_state": {"method": "r²SCAN", "program": "dft", "energy_above_hull_meV_per_atom": 62, "magnetic_order": "none"}, "notes_on_the_results": {"notes": ["The plasma frequency is 3.84 eV in the ab plane and 3.32 along c, with a root mean square of 3.68. On their own k-mesh, these sums have 0.60 states per eV and atom at the Fermi level.", "The resistivity times λ is 13.1 × 10⁻¹⁶ Ω m² in the ab plane and 18.0 along c, with a harmonic mean of 14.4."]}, "run_times": {"this_property": ["r²SCAN single point with band energies (12 atoms, 256 k-points, bands at 58 k-points): 46 s on 4 vCPUs (Intel Xeon).", "r²SCAN single point with band energies, 2 runs (12 atoms, 256 k-points): 30 s (bands at 132 k-points) and 75 s (bands at 320 k-points) on 16 vCPUs (Intel Xeon).", "BoltzTraP2, band interpolation and Boltzmann transport, 2 runs (12 atoms): 3 s (6 bands, 58 irreducible k-points) and 3 s (5 bands, 132 irreducible k-points) on 4 vCPUs (AMD EPYC).", "Together these used 31 vCPU-minutes."]}}